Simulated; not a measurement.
{"material": "amorphous Ba₀.₆Al₀.₄O₁.₂ on Si", "family": "amorphous insulators on silicon, germanium and other cubic channels", "design": {"channel": "Si", "host": "Ba", "guest": "Al", "share": 0.4, "nitrogen": 0}, "what": "one periodic stack of amorphous Ba₀.₆Al₀.₄O₁.₂ and Si(001), with two interfaces", "formula": "Al20Ba30O76Si88", "method": "A stack is periodic, with two abrupt interfaces on Si(001), and has no native oxide, interlayer, hydrogen or fixed charge. The insulator has just enough extra anions to take the electrons of the faces' cut bonds. The insulator was melted and quenched between the faces by the learned potential PET-MAD, with every mass set to 25 u, under restraints that keep the channel whole, its back bonds free of anions, the anions apart and the film unpolarised. Then r²SCAN relaxed it for up to about eight steps at one k-point, with the channel's inner planes held, and lined up the two sides by the potentials at their atoms. The insulator's edges are medians over 6 cells of the glass alone, which PET-MAD quenched and r²SCAN relaxed. They are from PBE0 with 1/ε∞ of exact exchange, in one snapshot of PET-MAD's zero-point and 300 K vibrations. The channel's edges are HSE06's at r²SCAN's lattice, with the valence edge raised as spin–orbit coupling raises r²SCAN's. The code is our DFT code, but for the channel's lattice and spin–orbit shift and the glass's ε∞, which are VASP's.", "check_against_measurements": {"summary": "This method failed its check, against internal photoemission from one group on 12 channels and photoemission from seven groups on silicon. Between channels, a change in the insulator's conduction edge over the channel's valence edge was 0.68 eV off (root mean square), where 0.5 was allowed and predicting no change gives 0.70. A change of insulator was 0.69 eV off for electrons, against 0.64, and 0.87 for holes, against 0.92. Without silica, both were about twice as far off as predicting no change. Against internal photoemission, the conduction edges of insulators other than silica lay 0.5 eV too low on silicon, on average, and 0.5 eV too high on germanium. Barriers for holes were 0.7 eV too high on average, and Al₂O₃'s and HfO₂'s on silicon 0.9 to 2.3 eV too high. Nine of the alloy channels weren't compared, SiGe among them. The channel's gap, which the barrier for electrons subtracts, is unchecked, as are the density, the permittivity and the bonds.", "properties": {}}, "caveats": ["The potential feels no long-range field, and it sets where the ions near the interface end up, and so the interface's dipole. Melting eight pairs again in r²SCAN moved their mean barriers by up to 0.7 eV, and the standard errors leave that out.", "A stack has a gap if r²SCAN gives it over 0.3 eV at its one k-point. The others are averaged in, and the mean is unsound if they are the majority.", "By our own rule, a cell is partly crystallised if its cations' strongest Bragg peak is over half a perfect crystal's. Glassy ones have 0.15 to 0.4 of it, and some lie between.", "The hybrid's gaps of these glasses can miss those of real films by about 2 eV either way. Silica's is 9.9 eV against a measured 8.9 (Afanas'ev and Stesmans, 2000)."], "this_stack": {"electron_barrier_ev": 1.094, "hole_barrier_ev": 3.146, "r2scan_gap_at_one_k_point_ev": 1.156}, "mean_of_all_stacks": {"electron_barrier_ev": 1.427, "hole_barrier_ev": 2.814, "percent_with_a_gap": 90.0}, "partly_crystallised": false, "strongest_bragg_peak_of_the_cations": 0.203, "mean_atom_of_the_channel_faces": {"bonds_to_insulator_anions": 2.0, "bonds_to_insulator_cations": 0.0, "bonds_along_the_face": 0.0, "share_with_under_four_bonds": 0.0}, "largest_force_left_ev_angstrom": 0.182, "quench_ps": 14.1, "structure_from_learned_potential": {"lattice_angstrom": [[10.88, 0.0, 0.0], [0.0, 10.88, 0.0], [0.0, 0.0, 34.06]], "sites_fractional": [["Si", 0.9871, 0.9827, 0.397], ["Si", 0.2637, 0.2778, 0.4029], ["Si", 0.9771, 0.4861, 0.3999], ["Si", 0.2679, 0.7775, 0.402], ["Si", 0.485, 0.9804, 0.4012], ["Si", 0.7567, 0.2799, 0.3998], ["Si", 0.4821, 0.4882, 0.4031], ["Si", 0.7592, 0.7868, 0.4013], ["Si", 0.1228, 0.3795, 0.3601], ["Si", 0.3735, 0.1294, 0.3638], ["Si", 0.1283, 0.8752, 0.3585], ["Si", 0.3743, 0.6303, 0.3629], ["Si", 0.6181, 0.3829, 0.3596], ["Si", 0.8714, 0.131, 0.3612], ["Si", 0.6206, 0.8799, 0.3583], ["Si", 0.8669, 0.632, 0.363], ["Si", 0.001, 0.25, 0.3201], ["Si", 0.2526, 0.0043, 0.3204], ["Si", 0.9989, 0.7482, 0.3205], ["Si", 0.2511, 0.5041, 0.3207], ["Si", 0.4987, 0.2491, 0.3207], ["Si", 0.7505, 0.0041, 0.3198], ["Si", 0.4993, 0.7479, 0.32], ["Si", 0.749, 0.5043, 0.3205], ["Si", 0.125, 0.125, 0.2795], ["Si", 0.375, 0.375, 0.2795], ["Si", 0.125, 0.625, 0.2795], ["Si", 0.375, 0.875, 0.2795], ["Si", 0.625, 0.125, 0.2795], ["Si", 0.875, 0.375, 0.2795], ["Si", 0.625, 0.625, 0.2795], ["Si", 0.875, 0.875, 0.2795], ["Si", 0.0, 0.0, 0.2396], ["Si", 0.25, 0.25, 0.2396], ["Si", 0.0, 0.5, 0.2396], ["Si", 0.25, 0.75, 0.2396], ["Si", 0.5, 0.0, 0.2396], ["Si", 0.75, 0.25, 0.2396], ["Si", 0.5, 0.5, 0.2396], ["Si", 0.75, 0.75, 0.2396], ["Si", 0.125, 0.375, 0.1996], ["Si", 0.375, 0.125, 0.1996], ["Si", 0.125, 0.875, 0.1996], ["Si", 0.375, 0.625, 0.1996], ["Si", 0.625, 0.375, 0.1996], ["Si", 0.875, 0.125, 0.1996], ["Si", 0.625, 0.875, 0.1996], ["Si", 0.875, 0.625, 0.1996], ["Si", 0.0, 0.25, 0.1597], ["Si", 0.25, 0.0, 0.1597], ["Si", 0.0, 0.75, 0.1597], ["Si", 0.25, 0.5, 0.1597], ["Si", 0.5, 0.25, 0.1597], ["Si", 0.75, 0.0, 0.1597], ["Si", 0.5, 0.75, 0.1597], ["Si", 0.75, 0.5, 0.1597], ["Si", 0.125, 0.125, 0.1198], ["Si", 0.375, 0.375, 0.1198], ["Si", 0.125, 0.625, 0.1198], ["Si", 0.375, 0.875, 0.1198], ["Si", 0.625, 0.125, 0.1198], ["Si", 0.875, 0.375, 0.1198], ["Si", 0.625, 0.625, 0.1198], ["Si", 0.875, 0.875, 0.1198], ["Si", 0.9994, 0.0037, 0.0792], ["Si", 0.2519, 0.2479, 0.0792], ["Si", 0.0039, 0.5017, 0.0791], ["Si", 0.251, 0.7449, 0.0798], ["Si", 0.5015, 0.9997, 0.0802], ["Si", 0.7532, 0.2469, 0.079], ["Si", 0.5038, 0.4993, 0.0797], ["Si", 0.7509, 0.7468, 0.0802], ["Si", 0.1348, 0.3798, 0.0391], ["Si", 0.3787, 0.1217, 0.039], ["Si", 0.1264, 0.8743, 0.0417], ["Si", 0.379, 0.6217, 0.0392], ["Si", 0.6328, 0.3767, 0.0395], ["Si", 0.8785, 0.1276, 0.0361], ["Si", 0.6231, 0.87, 0.0414], ["Si", 0.8785, 0.6284, 0.0391], ["Si", 0.9959, 0.2777, 0.9987], ["Si", 0.2711, 0.9719, 0.0016], ["Si", 0.9834, 0.7766, 0.0003], ["Si", 0.2821, 0.4786, 0.9966], ["Si", 0.4922, 0.265, 0.0015], ["Si", 0.7591, 0.9765, 0.0017], ["Si", 0.4848, 0.7649, 0.9999], ["Si", 0.7792, 0.4813, 0.9995], ["O", 0.8214, 0.9156, 0.6786], ["Ba", 0.4547, 0.991, 0.8494], ["Ba", 0.4984, 0.2583, 0.474], ["O", 0.2812, 0.3161, 0.606], ["Al", 0.5927, 0.7207, 0.8463], ["O", 0.7296, 0.3613, 0.6503], ["O", 0.152, 0.9958, 0.7939], ["Ba", 0.9052, 0.4096, 0.9073], ["O", 0.8907, 0.6501, 0.5274], ["O", 0.0296, 0.5155, 0.4425], ["O", 0.7727, 0.0717, 0.819], ["O", 0.0481, 0.5908, 0.7176], ["O", 0.4065, 0.3965, 0.5337], ["Al", 0.4555, 0.2875, 0.7815], ["Al", 0.1649, 0.3597, 0.6411], ["Ba", 0.7051, 0.4673, 0.8091], ["Ba", 0.9752, 0.8107, 0.4788], ["O", 0.0166, 0.3341, 0.6225], ["Ba", 0.5201, 0.5058, 0.9251], ["Ba", 0.2657, 0.2023, 0.9256], ["O", 0.0024, 0.6633, 0.5994], ["Ba", 0.9696, 0.0394, 0.9292], ["O", 0.8709, 0.3789, 0.4064], ["O", 0.3742, 0.8659, 0.9892], ["O", 0.2, 0.2737, 0.6837], ["O", 0.2206, 0.2495, 0.4472], ["O", 0.1637, 0.795, 0.8533], ["Al", 0.0151, 0.7283, 0.8417], ["O", 0.1643, 0.7272, 0.5342], ["O", 0.217, 0.7363, 0.4444], ["Al", 0.1296, 0.1271, 0.6907], ["Al", 0.6695, 0.1467, 0.9339], ["Al", 0.3997, 0.2807, 0.5698], ["O", 0.6471, 0.5919, 0.8715], ["O", 0.7056, 0.784, 0.4467], ["O", 0.4882, 0.7177, 0.5805], ["O", 0.5521, 0.015, 0.4431], ["O", 0.5615, 0.9724, 0.6657], ["O", 0.3761, 0.3795, 0.4118], ["Al", 0.5789, 0.6351, 0.6126], ["Ba", 0.2452, 0.7528, 0.9248], ["Al", 0.1849, 0.6271, 0.6912], ["O", 0.7922, 0.8649, 0.7763], ["O", 0.1021, 0.065, 0.6437], ["O", 0.3144, 0.2044, 0.7869], ["Ba", 0.8169, 0.7976, 0.5823], ["Ba", 0.6093, 0.6264, 0.5098], ["Al", 0.0391, 0.6306, 0.5492], ["Ba", 0.633, 0.0504, 0.7504], ["O", 0.0624, 0.246, 0.9572], ["O", 0.213, 0.0105, 0.9599], ["O", 0.9984, 0.1302, 0.7208], ["Ba", 0.542, 0.9822, 0.5801], ["O", 0.8137, 0.208, 0.9314], ["O", 0.1766, 0.7783, 0.6755], ["O", 0.0307, 0.6851, 0.7927], ["Ba", 0.9755, 0.2015, 0.795], ["Ba", 0.8775, 0.4052, 0.5612], ["O", 0.5081, 0.2684, 0.732], ["O", 0.3827, 0.3634, 0.9872], ["Ba", 0.8504, 0.1411, 0.649], ["O", 0.5242, 0.5199, 0.4472], ["O", 0.6732, 0.7294, 0.641], ["O", 0.6207, 0.7851, 0.7192], ["O", 0.5307, 0.7092, 0.9591], ["Ba", 0.7843, 0.7351, 0.9207], ["O", 0.1868, 0.514, 0.6543], ["Al", 0.8019, 0.9154, 0.825], ["Ba", 0.9029, 0.5328, 0.658], ["Ba", 0.3001, 0.56, 0.5855], ["Al", 0.1164, 0.9484, 0.8415], ["O", 0.0441, 0.0164, 0.4391], ["O", 0.2498, 0.0496, 0.7172], ["O", 0.5354, 0.2753, 0.599], ["O", 0.8944, 0.3867, 0.9905], ["O", 0.8716, 0.8788, 0.9893], ["O", 0.61, 0.1321, 0.886], ["Ba", 0.1198, 0.1666, 0.571], ["Ba", 0.5339, 0.5148, 0.7151], ["O", 0.8029, 0.3035, 0.8486], ["Ba", 0.1324, 0.8573, 0.6083], ["O", 0.3694, 0.131, 0.5509], ["O", 0.4141, 0.9614, 0.7749], ["O", 0.4426, 0.7602, 0.8602], ["O", 0.597, 0.6895, 0.795], ["Al", 0.9627, 0.5753, 0.7617], ["O", 0.879, 0.8786, 0.4068], ["O", 0.5399, 0.8554, 0.5072], ["O", 0.6898, 0.8492, 0.8552], ["O", 0.9793, 0.4243, 0.7781], ["O", 0.8051, 0.6114, 0.7503], ["O", 0.5064, 0.513, 0.6392], ["O", 0.5437, 0.2211, 0.9587], ["O", 0.7358, 0.5221, 0.9562], ["Al", 0.675, 0.8543, 0.6745], ["O", 0.2606, 0.528, 0.9526], ["O", 0.093, 0.4797, 0.5417], ["O", 0.5754, 0.2255, 0.8108], ["O", 0.9854, 0.9563, 0.5499], ["O", 0.7141, 0.2445, 0.4431], ["O", 0.3737, 0.8836, 0.4148], ["O", 0.4279, 0.4455, 0.7878], ["Al", 0.6472, 0.9175, 0.4743], ["Ba", 0.4295, 0.1905, 0.6673], ["Ba", 0.3841, 0.8499, 0.7039], ["Al", 0.6145, 0.4032, 0.618], ["Al", 0.7072, 0.7384, 0.76], ["Ba", 0.9774, 0.2294, 0.4609], ["O", 0.7618, 0.0383, 0.5822], ["Al", 0.8534, 0.0498, 0.5396], ["Ba", 0.327, 0.673, 0.8008], ["O", 0.6975, 0.0052, 0.9591], ["O", 0.0308, 0.7426, 0.9573], ["Ba", 0.3117, 0.8911, 0.4953], ["O", 0.7726, 0.9791, 0.4997], ["O", 0.9541, 0.8933, 0.8437], ["O", 0.9119, 0.1983, 0.5312], ["Al", 0.2818, 0.056, 0.7685], ["Al", 0.6933, 0.1882, 0.8451], ["O", 0.9417, 0.6349, 0.8743], ["Ba", 0.9997, 0.8787, 0.7276], ["Ba", 0.2289, 0.5086, 0.4791], ["O", 0.6734, 0.5251, 0.5858], ["O", 0.1508, 0.0608, 0.876], ["Ba", 0.2037, 0.3966, 0.7478], ["O", 0.3138, 0.6133, 0.7228]]}, "structure_after_r2scan": {"lattice_angstrom": [[10.88, 0.0, 0.0], [0.0, 10.88, 0.0], [0.0, 0.0, 34.06]], "sites_fractional": [["Si", 0.9861, 0.9826, 0.3968], ["Si", 0.2601, 0.2729, 0.3996], ["Si", 0.9744, 0.4875, 0.3995], ["Si", 0.2674, 0.7736, 0.4001], ["Si", 0.4862, 0.9728, 0.4015], ["Si", 0.7572, 0.2797, 0.4], ["Si", 0.4789, 0.4835, 0.4001], ["Si", 0.7624, 0.783, 0.3977], ["Si", 0.1192, 0.3795, 0.3594], ["Si", 0.3754, 0.125, 0.3637], ["Si", 0.1269, 0.8757, 0.3583], ["Si", 0.3733, 0.6285, 0.3612], ["Si", 0.6199, 0.3808, 0.3588], ["Si", 0.8707, 0.1317, 0.3615], ["Si", 0.6207, 0.8788, 0.3572], ["Si", 0.8672, 0.6287, 0.3608], ["Si", 0.999, 0.2492, 0.3197], ["Si", 0.253, 0.0024, 0.3201], ["Si", 0.9993, 0.7481, 0.3198], ["Si", 0.2494, 0.5022, 0.32], ["Si", 0.4987, 0.2475, 0.3204], ["Si", 0.751, 0.0048, 0.3196], ["Si", 0.4987, 0.7473, 0.3192], ["Si", 0.7485, 0.5023, 0.3193], ["Si", 0.125, 0.125, 0.2795], ["Si", 0.375, 0.375, 0.2795], ["Si", 0.125, 0.625, 0.2795], ["Si", 0.375, 0.875, 0.2795], ["Si", 0.625, 0.125, 0.2795], ["Si", 0.875, 0.375, 0.2795], ["Si", 0.625, 0.625, 0.2795], ["Si", 0.875, 0.875, 0.2795], ["Si", 0.0, 0.0, 0.2396], ["Si", 0.25, 0.25, 0.2396], ["Si", 0.0, 0.5, 0.2396], ["Si", 0.25, 0.75, 0.2396], ["Si", 0.5, 0.0, 0.2396], ["Si", 0.75, 0.25, 0.2396], ["Si", 0.5, 0.5, 0.2396], ["Si", 0.75, 0.75, 0.2396], ["Si", 0.125, 0.375, 0.1996], ["Si", 0.375, 0.125, 0.1996], ["Si", 0.125, 0.875, 0.1996], ["Si", 0.375, 0.625, 0.1996], ["Si", 0.625, 0.375, 0.1996], ["Si", 0.875, 0.125, 0.1996], ["Si", 0.625, 0.875, 0.1996], ["Si", 0.875, 0.625, 0.1996], ["Si", 0.0, 0.25, 0.1597], ["Si", 0.25, 0.0, 0.1597], ["Si", 0.0, 0.75, 0.1597], ["Si", 0.25, 0.5, 0.1597], ["Si", 0.5, 0.25, 0.1597], ["Si", 0.75, 0.0, 0.1597], ["Si", 0.5, 0.75, 0.1597], ["Si", 0.75, 0.5, 0.1597], ["Si", 0.125, 0.125, 0.1198], ["Si", 0.375, 0.375, 0.1198], ["Si", 0.125, 0.625, 0.1198], ["Si", 0.375, 0.875, 0.1198], ["Si", 0.625, 0.125, 0.1198], ["Si", 0.875, 0.375, 0.1198], ["Si", 0.625, 0.625, 0.1198], ["Si", 0.875, 0.875, 0.1198], ["Si", 0.9992, 0.0036, 0.0792], ["Si", 0.2515, 0.2476, 0.0789], ["Si", 0.0033, 0.5006, 0.0792], ["Si", 0.2521, 0.744, 0.0796], ["Si", 0.4995, 0.0004, 0.0802], ["Si", 0.7527, 0.2473, 0.0789], ["Si", 0.5036, 0.4987, 0.0792], ["Si", 0.7492, 0.7471, 0.0805], ["Si", 0.1324, 0.3782, 0.0387], ["Si", 0.3757, 0.1197, 0.0381], ["Si", 0.1254, 0.8728, 0.0419], ["Si", 0.3797, 0.6211, 0.0382], ["Si", 0.6308, 0.3743, 0.0388], ["Si", 0.8774, 0.1278, 0.0361], ["Si", 0.6195, 0.8696, 0.042], ["Si", 0.8741, 0.6248, 0.0399], ["Si", 0.9928, 0.2775, 0.998], ["Si", 0.2682, 0.968, 0.0005], ["Si", 0.9774, 0.7746, 0.0026], ["Si", 0.2799, 0.4758, 0.9968], ["Si", 0.4901, 0.2621, 0.0006], ["Si", 0.7561, 0.9762, 0.003], ["Si", 0.4853, 0.7662, 0.9987], ["Si", 0.7765, 0.479, 0.9989], ["O", 0.83, 0.8732, 0.6711], ["Ba", 0.4555, 0.9426, 0.8545], ["Ba", 0.4857, 0.2409, 0.4701], ["O", 0.2826, 0.2844, 0.6051], ["Al", 0.6036, 0.6801, 0.8438], ["O", 0.7383, 0.3748, 0.6357], ["O", 0.1373, 0.9856, 0.7917], ["Ba", 0.8819, 0.403, 0.9024], ["O", 0.8837, 0.6272, 0.5243], ["O", 0.0246, 0.5337, 0.4408], ["O", 0.7584, 0.0414, 0.8173], ["O", 0.0536, 0.5695, 0.7185], ["O", 0.3868, 0.3623, 0.5297], ["Al", 0.4554, 0.2611, 0.7767], ["Al", 0.1692, 0.3194, 0.6413], ["Ba", 0.6979, 0.4295, 0.8023], ["Ba", 0.9845, 0.7906, 0.4751], ["O", 0.0205, 0.2975, 0.6229], ["Ba", 0.5135, 0.5148, 0.9246], ["Ba", 0.2641, 0.1987, 0.9263], ["O", 0.0156, 0.6191, 0.5946], ["Ba", 0.9649, 0.0387, 0.9299], ["O", 0.8706, 0.3792, 0.4092], ["O", 0.3711, 0.8627, 0.9871], ["O", 0.2117, 0.2318, 0.6825], ["O", 0.2174, 0.2461, 0.4443], ["O", 0.1708, 0.7888, 0.8496], ["Al", 0.0227, 0.7142, 0.8414], ["O", 0.161, 0.6821, 0.5276], ["O", 0.2196, 0.7272, 0.4424], ["Al", 0.1362, 0.0873, 0.6869], ["Al", 0.6611, 0.137, 0.9328], ["Al", 0.399, 0.2541, 0.5674], ["O", 0.6678, 0.5534, 0.8678], ["O", 0.7091, 0.771, 0.4429], ["O", 0.4143, 0.7259, 0.5892], ["O", 0.5534, 0.9975, 0.4444], ["O", 0.5752, 0.9724, 0.6716], ["O", 0.3723, 0.3753, 0.408], ["Al", 0.5378, 0.6419, 0.6083], ["Ba", 0.2179, 0.7377, 0.9251], ["Al", 0.1872, 0.5986, 0.6899], ["O", 0.7917, 0.8396, 0.7735], ["O", 0.113, 0.0275, 0.6393], ["O", 0.3177, 0.1739, 0.7765], ["Ba", 0.8307, 0.7675, 0.5865], ["Ba", 0.6531, 0.5998, 0.4988], ["Al", 0.0317, 0.5917, 0.5428], ["Ba", 0.6114, 0.0163, 0.7521], ["O", 0.0575, 0.2413, 0.9565], ["O", 0.2074, 0.0052, 0.9588], ["O", 0.9982, 0.097, 0.7141], ["Ba", 0.5455, 0.9504, 0.5776], ["O", 0.8029, 0.2023, 0.9278], ["O", 0.1718, 0.7436, 0.67], ["O", 0.0285, 0.6574, 0.7938], ["Ba", 0.959, 0.1695, 0.7895], ["Ba", 0.8677, 0.3692, 0.5643], ["O", 0.5272, 0.2493, 0.7293], ["O", 0.382, 0.3626, 0.9864], ["Ba", 0.8587, 0.105, 0.6465], ["O", 0.5181, 0.5126, 0.4448], ["O", 0.6342, 0.7469, 0.6315], ["O", 0.6247, 0.7561, 0.7151], ["O", 0.539, 0.7174, 0.9577], ["Ba", 0.7911, 0.7283, 0.9218], ["O", 0.1844, 0.4729, 0.6571], ["Al", 0.7996, 0.888, 0.8226], ["Ba", 0.9234, 0.5023, 0.6568], ["Ba", 0.2783, 0.5205, 0.5821], ["Al", 0.111, 0.9389, 0.84], ["O", 0.041, 0.0136, 0.4394], ["O", 0.2442, 0.0006, 0.7155], ["O", 0.5351, 0.2755, 0.5953], ["O", 0.8909, 0.385, 0.9882], ["O", 0.8678, 0.8778, 0.9908], ["O", 0.6021, 0.1058, 0.8854], ["Ba", 0.1251, 0.1348, 0.5676], ["Ba", 0.5303, 0.499, 0.7133], ["O", 0.7953, 0.2739, 0.8434], ["Ba", 0.157, 0.8199, 0.601], ["O", 0.3764, 0.0998, 0.5519], ["O", 0.3979, 0.9176, 0.7778], ["O", 0.4532, 0.7076, 0.8605], ["O", 0.6009, 0.6587, 0.7917], ["Al", 0.9636, 0.5498, 0.7614], ["O", 0.8797, 0.8757, 0.405], ["O", 0.5578, 0.8248, 0.508], ["O", 0.6905, 0.8157, 0.8526], ["O", 0.9764, 0.3955, 0.775], ["O", 0.8085, 0.5856, 0.7475], ["O", 0.496, 0.5099, 0.6376], ["O", 0.5377, 0.2161, 0.9572], ["O", 0.7305, 0.5217, 0.9559], ["Al", 0.6742, 0.8396, 0.6722], ["O", 0.2551, 0.5236, 0.9526], ["O", 0.075, 0.4377, 0.5346], ["O", 0.5645, 0.1981, 0.8094], ["O", 0.9938, 0.9255, 0.5478], ["O", 0.7091, 0.2416, 0.4428], ["O", 0.374, 0.877, 0.4139], ["O", 0.4213, 0.4177, 0.7821], ["Al", 0.6536, 0.8982, 0.4736], ["Ba", 0.4466, 0.1779, 0.6638], ["Ba", 0.3822, 0.8223, 0.6936], ["Al", 0.604, 0.4137, 0.6112], ["Al", 0.7101, 0.7115, 0.7568], ["Ba", 0.9777, 0.2234, 0.4631], ["O", 0.7688, 0.0027, 0.5811], ["Al", 0.8598, 0.0181, 0.5384], ["Ba", 0.3292, 0.6603, 0.7978], ["O", 0.6954, 0.002, 0.9601], ["O", 0.0188, 0.7381, 0.959], ["Ba", 0.328, 0.8459, 0.4974], ["O", 0.7812, 0.9588, 0.4971], ["O", 0.9521, 0.8738, 0.8417], ["O", 0.9135, 0.1698, 0.5327], ["Al", 0.2755, 0.0208, 0.7665], ["Al", 0.6832, 0.1602, 0.8437], ["O", 0.9676, 0.6296, 0.8796], ["Ba", 0.0018, 0.8466, 0.7236], ["Ba", 0.2289, 0.4925, 0.4743], ["O", 0.6315, 0.5421, 0.5773], ["O", 0.1411, 0.0513, 0.8747], ["Ba", 0.2016, 0.3672, 0.7453], ["O", 0.3176, 0.5968, 0.7205]]}, "definitions": "The barrier for holes is the channel's valence edge less the insulator's, and that for electrons is the insulator's conduction edge less the channel's. By our own rule, the glass's valence edge passes over one filled level for every 20 anions, which in oxides usually puts it 0.2 to 0.7 eV under the highest, and with nitrogen can put it further. Its conduction edge passes over up to as many empty levels that are spread over fewer than ten atoms.", "run_times": ["r²SCAN and HSE06 on the channel's crystal in our DFT code (8 atoms): 26 s on 16 vCPUs (Intel Xeon).", "melt, quench and vibrations of the glass with PET-MAD, 6 runs (99 atoms): 1,309 to 2,111 s each on 4 vCPUs (AMD EPYC).", "r²SCAN relaxation of the glass in our DFT code, 6 runs (99 atoms): 98 to 584 s each on 16 vCPUs (AMD EPYC).", "levels of the glass in our DFT code, once with HSE06 and twice with dielectric-dependent PBE0, 6 runs (99 atoms): 202 to 371 s each on 16 vCPUs (AMD EPYC).", "melt and quench of the insulator on the channel with PET-MAD, 10 runs (214 atoms): 569 to 1,355 s each on 16 vCPUs (AMD EPYC, Intel Xeon).", "r²SCAN relaxation of the stack in our DFT code, 10 runs (214 atoms): 150 to 335 s each on 16 vCPUs (AMD EPYC, Intel Xeon)."]}